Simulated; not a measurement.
{"step": "CO* → C* + O*", "covered_by": "C*, 6 in the cell, or 5.6 a nm²", "face": "Rh(211)", "about": "Part of a network of reactions for the thermal atomic layer deposition of Rh on itself. The slab was cut from the crystal at rev-vdW-DF2's lattice (a = 3.811 Å), and is 8.4 Å thick, with its lowest 50% of atoms held. It has (111) terraces three atoms wide, between (100) steps. In rev-vdW-DF2's tests of this slab with Cl, CO and an adatom, a finer k-mesh than the energies' moved an energy of adsorption by up to 0.02 eV (1.3%), a wider cell (where the site was the same) by 0.006 eV (0.4%), and more held layers by 0.03 eV (1.7%), where the percentages are of those energies' mean size. The clean slab has no moment in rev-vdW-DF2, but r²SCAN+rVV10 has a magnetic state that is 2 meV an atom lower, which isn't used.", "method": "Plane-wave PAW DFT in our DFT code. rev-vdW-DF2 made the structures and vibrations, from starts that learned potentials proposed, and r²SCAN+rVV10, optB88-vdW and RPBE are single points on those structures. optB88-vdW is close kin to rev-vdW-DF2, so their agreement shows little. RPBE has no dispersion, so it binds large fragments too weakly, to the slab and to each other. A star marks what is adsorbed. Energies are electronic, with no zero-point energy unless they say so. PET-MAD ran with D3 dispersion. The slab is Rh72, with its lowest 36 atoms held, in a cell of 1.07 nm² by 22.5 Å, with a dipole correction. Its k-mesh is 2×2 shifted for structures and 3×3 for energies, which are extrapolated from a Gaussian smearing of 0.2 eV. Each energy had a search for lower electronic states. rev-vdW-DF2's also tested for a magnet, and the other methods have spin only where it found one. In a bond or a structure the slab's atoms are marked (s) and the layer's (l), and z is from the slab's highest atom under the layer alone. Atoms count as bonded within 1.22 times the sum of their covalent radii plus 0.1 Å, and hollows of different stacking aren't told apart. Wavenumbers are with the slab held still, so by the reduced mass the stretch of a bond to one of its atoms is too low, by up to about half where that atom is much the lighter. The layer is held still too, so the stretch of a heavy atom's bond to one of its light atoms can be several times too low. The layer's copies are spectators, and whatever the equation names is added to them. Every structure has that same count, which stay whole on the slab but are arranged anew, and its energy is taken against the layer alone, as its own search arranged it, which needn't be the lowest way. What is added can squeeze the spectators into the rest of a small cell, which can cost more than on a wide face at this coverage. Only a metal atom that is added, bare or in a complex, may bond to spectators, and not if one of its ligands is their like. Any other bond to one counts as another species, and so as another step. Whether such a layer would form, or last at a process's temperature, isn't tested here. Each reactant and product is at its lowest found, in a cell of its own with the whole layer.", "the_layer_alone_in_rev-vdW-DF2": {"copies_by_their_bonds": {"C to 5 Rh": 4, "C to 3 Rh": 2}, "copies_under_a_slab_atom": 4, "it_rebuilds_the_face": "It moves atoms of the slab by up to about 1.1 Å."}, "search": "The learned potential PET-MAD began 18 scans and 40 guesses with the bonds half made, tried tops in 64 further arrangements of the spectators, and refined the lowest. DFT tried 3 of its lowest paths, and a lower one may exist. Moves between sites, of the spectators too, are taken to be faster than the step.", "known_errors": ["Against 15 barriers of small molecules on Ru, Rh, Ir and NiAl, derived from measurements (three are those of functionals that match molecular beams, one of them RPBE), the mean absolute error was 0.41 eV (46% of the mean size) in rev-vdW-DF2, 0.50 (55%) in r²SCAN+rVV10, 0.35 (39%) in optB88-vdW and 0.16 (18%) in RPBE. On average rev-vdW-DF2 put the 7 from the gas 0.56 eV (77%) too low, the 5 splittings on the surface 0.29 eV (31%) too low and the 3 recombinations 0.28 eV (22%) too high. In rev-vdW-DF2, 29 differences between them of over 0.2 eV (0.87 on average) were 58% off, and 86% had the right sign. So rev-vdW-DF2 missed our pass mark (0.2 eV and 25%, with differences under 50% off and 85% right in sign). RPBE met it. Trends between faces are barely tested. No measured case had a halogen, a precursor or a large ligand, or was on Mo or a silicide.", "That check is of clean faces. Among spectators only two values were checked, water's binding among O on Ru and CO's barrier to burning among O on Rh (with 0.44 of a layer, against the measured 0.5), and the mean absolute error was 0.18 eV (20% of the mean size) in rev-vdW-DF2, 0.33 (37%) in r²SCAN+rVV10, 0.18 (21%) in optB88-vdW and 0.27 (30%) in RPBE. These are too few for a pass.", "A lower arrangement may exist. A fragment that is no step's reactant has seldom had such a start.", "Of 161 random states and tops on covered faces, a search twice as long from another seed found one lower by over 0.1 eV for 29 (18%), by 1.12 eV at most, and only a higher one for 25. It found one for 1 of the 2 that had none.", "In 14 random cases with no spin in the narrower cells, VASP's r²SCAN+rVV10 gave the saddles' heights over their two ends within 0.008 eV of this program's on average (1.0% of their mean size), and 0.04 eV at worst."], "outcome": "The top is a saddle that was converged on DFT's forces, with a negative curvature along its mode. DFT relaxations from its two sides gave the structures before and after it. Those could stop at 0.05 eV/Å, so either may be a shelf and no true minimum.", "top_above_the_reactants_eV": {"covered": {"rev-vdW-DF2": 2.68, "r²SCAN+rVV10": 2.74, "optB88-vdW": 2.77, "RPBE": 3.01, "range": "0.33 eV, 12% of their mean size (0.09 eV without RPBE)"}, "clean": {"rev-vdW-DF2": 1.7, "r²SCAN+rVV10": 1.67, "optB88-vdW": 1.78, "RPBE": 2.07}}, "top_above_the_free_molecule_eV": {"covered": {"rev-vdW-DF2": 0.51, "r²SCAN+rVV10": 0.38, "optB88-vdW": 0.67, "RPBE": 1.25, "range": "0.87 eV, 124% of their mean size (0.29 eV without RPBE)", "signs": "agree"}, "clean": {"rev-vdW-DF2": -0.47, "r²SCAN+rVV10": -0.7, "optB88-vdW": -0.33, "RPBE": 0.31}}, "top_above_the_products_eV": {"covered": {"rev-vdW-DF2": 1.46, "r²SCAN+rVV10": 1.62, "optB88-vdW": 1.4, "RPBE": 1.32, "range": "0.30 eV, 21% of their mean size (0.22 eV without RPBE)"}, "clean": {"rev-vdW-DF2": 1.25, "r²SCAN+rVV10": 1.33, "optB88-vdW": 1.19, "RPBE": 1.32}}, "reaction_energy_eV": {"covered": {"rev-vdW-DF2": 1.23, "r²SCAN+rVV10": 1.12, "optB88-vdW": 1.37, "RPBE": 1.69, "range": "0.57 eV, 42% of their mean size (0.25 eV without RPBE)", "signs": "agree"}, "clean": {"rev-vdW-DF2": 0.45, "r²SCAN+rVV10": 0.34, "optB88-vdW": 0.59, "RPBE": 0.75}}, "rise_of_the_top_from_the_clean_face_eV": {"rev-vdW-DF2": 0.98, "r²SCAN+rVV10": 1.08, "optB88-vdW": 1.01, "RPBE": 0.94, "range": "0.14 eV, 14% of their mean size (0.10 eV without RPBE)", "signs": "agree"}, "rates": {"about": "By transition-state theory, at kT/h over the highest in free energy of the top and the two sides, with no tunnelling, diffusion or count of equivalent paths. Where two fragments meet, a constant is per site, and is to be multiplied by both coverages. The adsorbate's atoms vibrate harmonically on a rigid slab, with imaginary modes and those under 50 cm⁻¹ raised to that, which understates the entropy of what is loosely bound. They leave out the layer's own vibrations and the entropy of its arrangements.", "°C": [200, 300, 400], "forward": {"rev-vdW-DF2_zero_point_change_to_the_top_eV": -0.05, "rev-vdW-DF2_prefactor_over_the_top_at_300_°C_per_s": "6.1e+11", "log10_rate_constant_per_s": {"rev-vdW-DF2": [-16.3, -11.4, -7.9], "r²SCAN+rVV10": [-16.9, -11.9, -8.4], "optB88-vdW": [-17.2, -12.2, -8.6], "RPBE": [-19.8, -14.3, -10.4], "range": [3.5, 2.9, 2.5], "range_without_RPBE": [0.9, 0.8, 0.7]}}, "backward": {"rev-vdW-DF2_zero_point_change_to_the_top_eV": -0.02, "rev-vdW-DF2_prefactor_over_the_top_at_300_°C_per_s": "6.3e+12", "log10_rate_constant_per_s": {"rev-vdW-DF2": [-2.5, 0.2, 2.1], "r²SCAN+rVV10": [-4.2, -1.2, 0.9], "optB88-vdW": [-1.9, 0.7, 2.5], "RPBE": [-1.1, 1.4, 3.1], "range": [3.1, 2.6, 2.2], "range_without_RPBE": [2.3, 1.9, 1.6]}}, "from_the_gas": {"about": "Of an ideal gas that is trapped at every collision, and then either leaves or takes this step, on 15 sites a nm². It assumes a free way to where the path begins, which may be a ready hole in the layer, so the real chance may be orders of magnitude lower.", "collisions_per_site_and_s_at_10_Pa": [15000.0, 14000.0, 13000.0], "log10_chance_per_collision_if_the_way_in_is_free": {"rev-vdW-DF2": [-9.7, -8.6, -7.9], "r²SCAN+rVV10": [-8.2, -7.5, -6.9], "optB88-vdW": [-11.4, -10.1, -9.1], "RPBE": [-17.6, -15.2, -13.5], "range": [9.4, 7.7, 6.6], "range_without_RPBE": [3.2, 2.6, 2.2]}}}, "in_rev-vdW-DF2": {"apart": {"CO*": "C to 2 Rh", "C*": "C to 5 Rh", "O*": "O to 3 Rh"}, "along_the_path": {"before": {"eV_against_the_top_on_the_structures_mesh": -2.61, "parting_C1–O2_Å": 1.18, "bonded": "C to 3 Rh"}, "top": {"eV_against_the_top_on_the_structures_mesh": 0.0, "parting_C1–O2_Å": 2.16, "bonded": "C to 3 Rh; O to 2 Rh"}, "after": {"eV_against_the_top_on_the_structures_mesh": -0.37, "parting_C1–O2_Å": 3.21, "bonded": "C to 3 Rh; O to 2 Rh"}}, "at_the_top": {"bonds_to_the_slab_Å": {"C1–Rh(s)": [1.85, 1.96, 1.96], "O2–Rh(s)": [1.92, 1.97]}, "bader_charge_e": -0.92, "bader_charges_e": {"C1": -0.24, "O2": -0.68}, "work_function_eV": {"the_layer_alone": 5.42, "with_it": 5.62}, "wavenumbers_cm-1": "254i 382 399 478 501 574", "to_the_nearest_spectators_Å": ["C1–C(l) 3.19", "C1–C(l) 3.21", "O2–C(l) 3.57"], "structure_Å": "C1 0.00 0.00 -0.78; O2 -1.07 -1.32 0.55; Rh(s) 0.73 -1.20 -2.15; Rh(s) -1.30 0.49 -2.17; Rh(s) 1.12 1.38 -1.28; Rh(s) -2.78 -1.21 -0.41; Rh(s) -0.77 -2.88 -0.53; C(l) 0.97 -2.99 -1.35; C(l) -3.11 0.53 -1.36; C(l) -4.62 -1.32 0.14"}}, "notes_on_the_results": {"doubts": ["CO*, with the layer, moves an atom of the slab by about 1.02 Å, so it doesn't simply lie on the face as that was cut.", "O*, with the layer, moves an atom of the slab by about 1.1 Å, so it doesn't simply lie on the face as that was cut."]}, "run_times": ["a search for a fragment's layers with the learned potential PET-MAD (90 atoms): 3,652 s on 16 vCPUs (AMD EPYC).", "anneals by molecular dynamics, and relaxations with a learned potential, and not DFT (78 atoms): 40 s on one shared H100.", "relaxations with a learned potential, and not DFT (78 atoms): 1 s on one shared H100.", "rev-vdW-DF2 relaxation of a slab in our DFT code, 5 runs (78 atoms): 76 to 219 s each on 16 vCPUs (AMD EPYC, Intel Xeon).", "rev-vdW-DF2 single point on a slab in our DFT code, with a search for lower electronic states, 6 runs (78 to 80 atoms): 64 to 705 s each on 16 vCPUs (AMD EPYC, Intel Xeon).", "a search for a fragment's poses with the learned potential PET-MAD (74 atoms): 110 s on 16 vCPUs (AMD EPYC).", "a search for a step's saddles with the learned potential PET-MAD, 2 runs (74 to 80 atoms): 295 to 2,260 s each on 16 vCPUs (AMD EPYC, Intel Xeon).", "a search for a fragment's poses among spectators with the learned potential PET-MAD (80 atoms): 673 s on 16 vCPUs (Intel Xeon).", "rev-vdW-DF2 search for a saddle and its ends in our DFT code, with the learned potential PET-MAD choosing the steps (80 atoms): 2,125 s on 16 vCPUs (Intel Xeon).", "r²SCAN+rVV10 single point on a slab in our DFT code, with a search for lower electronic states, 3 runs (78 to 80 atoms): 93 to 339 s each on 16 vCPUs (AMD EPYC, Intel Xeon).", "optB88-vdW single point on a slab in our DFT code, with a search for lower electronic states, 3 runs (78 to 80 atoms): 47 to 192 s each on 16 vCPUs (AMD EPYC, Intel Xeon).", "RPBE single point on a slab in our DFT code, with a search for lower electronic states, 3 runs (78 to 80 atoms): 48 to 130 s each on 16 vCPUs (AMD EPYC, Intel Xeon).", "rev-vdW-DF2 force constants of an adsorbate by finite differences in our DFT code (80 atoms): 435 s on 16 vCPUs (Intel Xeon)."]}